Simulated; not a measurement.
{"material": "P2₁/c Pd₇Se₂(100) on Pmmn Cu₃Ge(100)", "family": "joints between two conductors", "design": {"substrate": "Cu3Ge", "film": "Pd7Se2", "fit": 1}, "method": "One abrupt interface between two stoichiometric slabs in vacuum, at 0 K, with the film strained to the substrate. Indices are on the axes of each space group's standard setting. Each crystal was relaxed beforehand in r²SCAN+rVV10 in VASP. The learned potential PET-MAD ranked its faces and endings, and with D3 chose the arrangement, and but for magnetic metals and some other magnets set the film's thinning and inner displacements and each slab's far face, which DFT holds as they are. r²SCAN+rVV10 in our DFT code (PAW, 480 eV, dipole correction) relaxed up to 6 Å on each side of the interface, and the same atoms of each slab alone, for up to three pairs of endings. The values are those of the pair with the highest work of separation less the cost of its two cuts, which is the potential's less what the bare slabs gain in DFT.", "check_against_measurements": {"summary": "The works were compared with published values for 30 pairs. The 6 pairs of solid elements, whose values rest on estimated surface energies, were 0.27 J/m² off (root mean square), but the 24 of a metal on a carbide, nitride or boride, mostly measured as liquid drops and then raised by 28% (the median by which the solid metals' calculated surface energies exceed their liquids' measured surface tensions), were 1.3 J/m² too high on average, and their differences hardly beat predicting none (1.15 against 1.26 J/m²). The work functions of 41 faces, nearly all of elements, were 0.31 eV off, and 0.11 eV too low on average. Works between other compounds, and the distance, are unchecked. About a fifth of the library was added after this comparison: most of its magnets, ordered alloys and semimetals, every crystal of over 24 atoms, and those with Pr, Nd or a noble gas.", "properties": {"work of separation": {"bar": "missed, with an error in a change of 1.18 J/m², against a bar of 0.45 and 1.44 for predicting no change", "least_change_taken_as_resolved": "1.45 J/m²"}, "contact potential": {"bar": "missed, with an error in a change of 0.41 eV, against a bar of 0.30 and 0.82 for predicting no change", "least_change_taken_as_resolved": "0.45 eV"}}}, "warnings": ["Nothing tests how far the two crystals would react in time, or whether this interface could be grown. Other faces, endings or oxygen contents can give very different values."], "caution": "Some of these results are doubtful; see the notes after them.", "substrate": {"formula": "Cu3Ge", "space_group": "Pmmn", "lattice_lengths_A": [4.158, 5.218, 4.519], "face": "(100)", "cells_in_the_ending": 1, "outer_planes_before_relaxing": "Cu₃Ge, Cu₃Ge at 2.1 Å", "on_the_relaxed_bare_face": "each element's outermost atom lies at a depth of 0.0 Å for Ge and 0.1 Å for Cu", "bare_work_function_eV": 4.92}, "film": {"formula": "Pd7Se2", "space_group": "P2_1/c", "lattice_lengths_A": [5.568, 5.364, 9.458], "face": "(100)", "cells_in_the_ending": 1, "outer_planes_before_relaxing": "Pd₂, Pd₂ at 0.3 Å, Pd₂Se₂ at 1.4 Å, Pd₂ at 2.5 Å", "on_the_relaxed_bare_face": "each element's outermost atom lies at a depth of 0.0 Å for Se and 0.6 Å for Pd", "note": "The lattice lengths are the unstrained crystal's, and the bare levels the strained film's.", "bare_work_function_eV": 5.02}, "fit": "1 cell of Pd₇Se₂(100) on 2 of Cu₃Ge(100), with [010] along [010], in 47.2 Å² and 102 atoms; the film is strained by −2.7% and −4.4% in the plane and +5.9% along its normal", "values": {"work_of_separation_J_per_m2": 2.54, "shortest_distance_across_A": 2.4, "contact_potential_eV": 0.1}, "standard_errors": {}, "definitions": {"work_of_separation_J_per_m2": "The energy to part the interface into two relaxed slabs, with the film still strained.", "shortest_distance_across_A": "The shortest distance between an atom of the substrate and one of the film.", "contact_potential_eV": "The film's work function less the substrate's, on the bare faces that join."}, "search": ["the learned potential PET-MAD, with D3's dispersion, relaxed 48 placings of 3 pairs of endings, and has a work of separation of 2.75 J/m² for this one", "Cu₃Ge ends, before relaxing and in one cell of its face, in Cu₃Ge, Cu₃Ge at 2.1 Å", "Pd₇Se₂ ends, before relaxing and in one cell of its face, in Pd₂, Pd₂ at 0.3 Å, Pd₂Se₂ at 1.4 Å, Pd₂ at 2.5 Å"], "other_endings": ["in the same DFT with Pd₇Se₂ ending in Pd₂, Pd₂Se₂ at 1.0 Å, Pd₂ at 2.2 Å, Pd₂ at 2.6 Å, which ranks 0.37 J/m² behind: contact potential +0.08 eV and work of separation 2.41 J/m², with a bare work function of 5.00 eV for Pd₇Se₂ and Pd–Ge nearest across (its joined cell's furthest atom, of Pd, moved 1.84 Å; less sure, for a rearranged joined cell and a rearranged bare slab)", "in the same DFT with Pd₇Se₂ ending in Pd₂Se₂, Pd₂ at 1.2 Å, Pd₂ at 1.6 Å, Pd₂ at 2.0 Å, which ranks 0.73 J/m² behind: contact potential +0.01 eV and work of separation 1.89 J/m², with a bare work function of 4.93 eV for Pd₇Se₂ and Pd–Ge nearest across (its joined cell's furthest atom, of Se, moved 0.29 Å)"], "bonding": "shortest distance across 2.40 Å (Pd–Ge, the film's atom first); contacts within 1.17 times their covalent radii and 0.7 Å of both atoms' shortest: Pd–Ge 8.5 per nm² at 2.40–2.57 Å, Pd–Cu 25.4 per nm² at 2.51–2.79 Å", "structure": {"cell_A": [[0.0, 5.218, 0.0], [-9.039, 0.0, 0.0], [0.0, 0.0, 43.2]], "symbols": "Cu Cu Cu Ge Cu Cu Cu Ge Cu Cu Cu Ge Cu Cu Cu Ge Cu Cu Cu Ge Cu Cu Cu Ge Cu Cu Cu Ge Cu Cu Cu Ge Cu Cu Cu Ge Cu Cu Cu Ge Cu Cu Cu Ge Cu Cu Cu Ge Pd Pd Se Se Pd Pd Pd Pd Pd Pd Se Se Pd Pd Pd Pd Pd Pd Pd Pd Se Se Pd Pd Pd Pd Pd Pd Se Se Pd Pd Pd Pd Pd Pd Pd Pd Se Se Pd Pd Pd Pd Pd Pd Se Se Pd Pd Pd Pd Pd Pd", "substrate_atoms": 48, "positions_from_the_learned_potential_A": [[-0.75, 0.0, 7.44], [-3.01, 3.9, 7.45], [-3.01, 1.33, 7.45], [-0.77, 2.61, 7.31], [-3.81, 2.61, 9.52], [-1.5, 3.89, 9.51], [-1.5, 1.33, 9.51], [-3.72, 0.0, 9.47], [-0.73, 0.0, 11.56], [-3.0, 3.92, 11.56], [-3.0, 1.3, 11.56], [-0.78, 2.61, 11.59], [-3.78, 2.56, 13.63], [-1.52, 3.9, 13.64], [-1.51, 1.3, 13.64], [-3.74, 5.21, 13.62], [-0.72, 5.17, 15.72], [-3.04, 3.86, 15.63], [-2.94, 1.22, 15.73], [-0.78, 2.54, 15.71], [-3.82, 2.38, 17.76], [-1.62, 3.73, 17.63], [-1.51, 1.19, 17.96], [-3.65, 5.06, 17.76], [-5.27, 0.0, 7.44], [-7.53, 3.9, 7.45], [-7.53, 1.33, 7.45], [-5.29, 2.61, 7.31], [-8.33, 2.61, 9.52], [-6.02, 3.89, 9.51], [-6.02, 1.33, 9.51], [-8.24, 0.0, 9.47], [-5.25, 0.0, 11.56], [-7.52, 3.92, 11.56], [-7.52, 1.3, 11.56], [-5.3, 2.61, 11.59], [-8.3, 2.66, 13.63], [-6.03, 3.92, 13.64], [-6.04, 1.31, 13.64], [-8.26, 0.01, 13.61], [-5.24, 0.04, 15.72], [-7.46, 4.0, 15.72], [-7.57, 1.36, 15.63], [-5.29, 2.67, 15.71], [-8.33, 2.84, 17.75], [-6.03, 4.02, 17.96], [-6.13, 1.48, 17.63], [-8.17, 0.16, 17.75], [-6.35, 3.9, 35.7], [-1.83, 1.29, 35.7], [-3.96, 5.17, 35.89], [-8.49, 0.0, 35.89], [-8.8, 3.15, 34.63], [-4.28, 2.02, 34.64], [-2.37, 3.93, 34.47], [-6.89, 1.25, 34.48], [-4.89, 4.67, 33.62], [-0.38, 0.51, 33.6], [-1.29, 2.6, 32.71], [-5.81, 2.59, 32.73], [-7.41, 4.41, 32.46], [-2.89, 0.77, 32.45], [-8.1, 1.88, 31.45], [-3.59, 3.3, 31.44], [-5.4, 0.79, 31.1], [-0.87, 4.4, 31.09], [-6.03, 3.43, 30.11], [-1.51, 1.74, 30.12], [-3.29, 0.05, 29.99], [-7.78, 5.13, 29.98], [-8.5, 3.13, 28.78], [-3.97, 2.06, 28.79], [-2.07, 3.91, 28.37], [-6.59, 1.3, 28.37], [-4.69, 4.69, 27.95], [-0.17, 0.54, 27.95], [-0.86, 2.54, 26.75], [-5.4, 2.68, 26.76], [-7.15, 4.39, 26.63], [-2.64, 0.85, 26.62], [-7.75, 1.86, 25.6], [-3.25, 3.38, 25.62], [-5.09, 0.74, 25.25], [-0.55, 4.44, 25.24], [-5.72, 3.39, 24.27], [-1.2, 1.81, 24.28], [-2.91, 0.07, 24.12], [-7.42, 5.15, 24.11], [-8.2, 3.15, 22.94], [-3.68, 2.06, 22.94], [-1.81, 3.92, 22.42], [-6.33, 1.29, 22.41], [-4.43, 4.69, 22.2], [-8.95, 0.52, 22.19], [-0.51, 2.51, 20.93], [-5.02, 2.7, 20.92], [-6.89, 4.15, 20.58], [-2.37, 1.07, 20.56], [-7.56, 1.54, 19.81], [-3.03, 3.68, 19.82], [-4.92, 0.6, 19.65], [-0.39, 4.6, 19.65]], "relaxed_positions_A": [[-0.75, 0.0, 7.44], [-3.01, 3.9, 7.45], [-3.01, 1.33, 7.45], [-0.77, 2.61, 7.31], [-3.81, 2.61, 9.52], [-1.5, 3.89, 9.51], [-1.5, 1.33, 9.51], [-3.72, 0.0, 9.47], [-0.73, 0.0, 11.56], [-3.0, 3.92, 11.56], [-3.0, 1.3, 11.56], [-0.78, 2.61, 11.59], [-3.76, 2.58, 13.66], [-1.51, 3.91, 13.66], [-1.51, 1.31, 13.67], [-3.74, 5.22, 13.63], [-0.74, 5.17, 15.79], [-3.06, 3.88, 15.67], [-2.96, 1.22, 15.76], [-0.79, 2.55, 15.75], [-3.83, 2.38, 17.8], [-1.65, 3.7, 17.68], [-1.5, 1.17, 18.03], [-3.64, 5.06, 17.85], [-5.27, 0.0, 7.44], [-7.53, 3.9, 7.45], [-7.53, 1.33, 7.45], [-5.29, 2.61, 7.31], [-8.33, 2.61, 9.52], [-6.02, 3.89, 9.51], [-6.02, 1.33, 9.51], [-8.24, 0.0, 9.47], [-5.25, 0.0, 11.56], [-7.52, 3.92, 11.56], [-7.52, 1.3, 11.56], [-5.3, 2.61, 11.59], [-8.28, 2.64, 13.65], [-6.03, 3.91, 13.67], [-6.03, 1.31, 13.66], [-8.26, -0.01, 13.63], [-5.26, 0.04, 15.79], [-7.48, 4.0, 15.76], [-7.57, 1.34, 15.67], [-5.31, 2.67, 15.76], [-8.35, 2.84, 17.8], [-6.02, 4.04, 18.02], [-6.17, 1.52, 17.69], [-8.16, 0.16, 17.84], [-6.37, 3.9, 35.78], [-1.85, 1.29, 35.78], [-3.98, 5.17, 35.97], [-8.51, 0.0, 35.97], [-8.82, 3.15, 34.71], [-4.3, 2.02, 34.72], [-2.39, 3.93, 34.55], [-6.91, 1.25, 34.56], [-4.91, 4.67, 33.7], [-0.4, 0.51, 33.68], [-1.31, 2.6, 32.79], [-5.83, 2.59, 32.81], [-7.43, 4.41, 32.54], [-2.91, 0.77, 32.53], [-8.12, 1.88, 31.53], [-3.61, 3.3, 31.52], [-5.42, 0.79, 31.18], [-0.89, 4.4, 31.17], [-6.05, 3.43, 30.19], [-1.53, 1.74, 30.2], [-3.31, 0.05, 30.07], [-7.81, 5.13, 30.06], [-8.52, 3.13, 28.86], [-3.99, 2.06, 28.87], [-2.09, 3.91, 28.45], [-6.61, 1.3, 28.45], [-4.71, 4.69, 28.03], [-0.19, 0.54, 28.03], [-0.88, 2.54, 26.83], [-5.42, 2.68, 26.84], [-7.17, 4.39, 26.71], [-2.66, 0.85, 26.7], [-7.77, 1.86, 25.68], [-3.27, 3.38, 25.7], [-5.11, 0.74, 25.34], [-0.57, 4.44, 25.32], [-5.72, 3.39, 24.34], [-1.2, 1.81, 24.35], [-2.94, 0.08, 24.21], [-7.45, 5.13, 24.19], [-8.18, 3.16, 22.96], [-3.67, 2.05, 22.97], [-1.83, 3.93, 22.53], [-6.34, 1.28, 22.51], [-4.45, 4.69, 22.27], [-8.97, 0.52, 22.27], [-0.58, 2.5, 21.03], [-5.09, 2.72, 21.03], [-6.91, 4.22, 20.64], [-2.39, 0.98, 20.64], [-7.59, 1.6, 19.89], [-3.07, 3.61, 19.89], [-4.93, 0.66, 19.69], [-0.41, 4.55, 19.69]], "largest_force_eV_per_A": 0.021}, "notes_on_the_results": {"warnings": ["Alone, the slab of Pd₇Se₂ has rearranged, moving an atom of Se by 1.8 Å. Its bare levels are that slab's, and the work is measured against it."]}, "run_times": ["structure search with the learned potential PET-MAD and D3 (102 atoms): 416 s on 16 vCPUs (AMD EPYC).", "r²SCAN+rVV10 relaxation of a slab in our DFT code, 7 runs (48 to 102 atoms): 74 to 584 s each on 16 vCPUs (AMD EPYC).", "r²SCAN+rVV10 single point of a slab in our DFT code, 7 runs (48 to 102 atoms): 38 to 535 s each on 16 vCPUs (AMD EPYC, Intel Xeon)."]}